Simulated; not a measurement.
{"what": "The least recoil energy that knocks Hf off a surface, as in sputtering and in the ion step of plasma atomic layer etching", "surface": "fluorinated monoclinic HfO₂(001), with 7.6 bridging F per nm²", "kick": "It's given to the Hf atom, 25° from the outward normal, towards one azimuth that was drawn at random from those with no atom straight ahead.", "series": "Other records change the material, its ending, the modifier, its coverage, the kicked atoms or the angle.", "method": "Born–Oppenheimer molecular dynamics in plane-wave PAW DFT, with r²SCAN in VASP, a cutoff of 400 eV and no dipole correction. It has Γ alone, Gaussian smearing of 0.08 eV, whose free energy it follows, and the PAW files F, Hf_pv and O.", "search": "The kicked atoms are given one common velocity, and the rest start still, at 0 K. Velocity Verlet moves them on VASP's forces, with no thermostat and a time step that keeps each move under about 0.1 Å. As bonds stretch, the electrons are solved again from spin-polarised starts, and a lower state is taken. A trial near the threshold then goes back to about where that state became the lower. The energy that it still gains is added to the outward motion of the kicked atoms and their ligands. A trial ends once the leading atom has turned back, or has come clear, with whatever it carries, by 2.5 Å more than the covalent radii's sum and at least 4 Å, or by 0.8 Å less once it's over the whole slab and pulled by under 0.2 eV/Å. One that does neither in 1.6 ps or 700 steps, or that nears the slab's next image, counts as not leaving. One that is clear counts as leaving if it has energy to spare. That is its kinetic energy along the normal, less the binding that remains and the numerical drift of the total energy, of which a hot molecule, or one with atoms that weren't kicked, is charged only its rise's share. The binding comes from the slab and the fragment calculated apart, each neutral and as it stands. Kicks are tried until one that takes it off and one that doesn't lie within 6%. That assumes that a stronger kick never does less, which can fail where the atom runs into others or can take them with it. Where that seemed likely, a weaker kick was tried too.", "limits": "This is one site and one direction, and counts only the first flight. What leaves is taken to be neutral, and the electrons stay in their lowest state that was found. Their total spin is free to change, which a real flight may be too quick for, and would then cost more. There are no vibrations, which would spread the threshold, and no spin–orbit coupling, which would lower it for a heavy open-shell atom. It isn't the ion energy at which sputtering begins, since an ion passes on only part of its energy, and that has to be turned outwards.", "check_against_measurements": "Three thresholds in r²SCAN were checked against electron-beam damage. A threshold's largest part is the energy to free an atom, which was checked by 24 elements' cohesive energies, without zero-point or spin–orbit terms. In r²SCAN those are a mean of 0.36 eV (6%) off, and the differences between elements 0.51 eV (25%), of which 94% have the right sign. The three thresholds meet the marks that were set beforehand, and those differences miss theirs, of 20%. Neither check has a surface of this sort, so it's unchecked.", "slab": "Hf₃₂F₁₆O₅₆, over 106 Å². The slab was cut from the bulk crystal, with 4 trilayers, of which the lowest is held. Water was split on it, at places that were sought with the learned potential PET-MAD and ranked in r²SCAN+rVV10, and each OH was then replaced by F. Its back has the same ending, which is held too. A form in which half of the F have changed places with O is lower by about 0.01 eV for each F. A search found a rearranged form of the unmodified surface that r²SCAN+rVV10 puts 0.20 eV a cell lower, which wasn't used. Its lattice is r²SCAN+rVV10's, from our DFT code. Its free atoms were relaxed in r²SCAN in VASP, to a largest force of 0.04 eV/Å.", "threshold_in_r²SCAN": {"eV": 29.7, "between_eV": [29.07, 30.67], "found": "where the spare energy vanishes, by interpolation", "the_Hf_leaves_just_above_it_as": "Hf₂F₂O₃", "note": "After a kick of 29.07 eV, Hf₂F₂O₃ comes clear, but too slowly along the normal to get away. It then still has 4.1 eV of sideways motion, and wasn't followed further, so it might bounce off, and a kick under this threshold remove it in the end."}, "the_kicked_atoms": {"about": "In r²SCAN, before the kick. Bonds are judged by distance, up to 1.25 times the covalent radii's sum, but none is counted between a compound's cations, and only one for an H on a non-metal. Bader's charges scatter by about 0.1 e between like atoms.", "kicked_mass_Da": 178.5, "depth_of_the_Hf_under_the_highest_atom_Å": 1.13, "bonds_to_the_rest_Å": {"Hf–O": [1.92, 2.03, 2.1, 2.15], "Hf–F": [2.08, 2.12]}, "Bader_charges_e": {"the_kicked_Hf": 2.63, "mean_of_the_atoms_that_hold_it": {"F": -0.74, "O": -1.28}}, "the_slab's_gap_on_these_k_points_eV": 4.82}, "frozen_removal_energy": {"about": "The energy to take the kicked atoms far away with every atom frozen, theirs and the slab's, as single points on the r²SCAN structure. The slab and the free atoms are each neutral, and each the lowest that a few starting spins led to. The other methods start from r²SCAN's electronic states, and only rVV10 has long-range dispersion. Nothing relaxes, so it's more than a desorption energy.", "eV": {"r²SCAN": 25.41, "r²SCAN+rVV10": 25.73, "PBEsol": 25.34, "RPBE": 22.88, "HSE06": 25.63}, "the_methods": "agree that it costs energy", "spread_eV": 2.85, "spread_%_of_r²SCAN's": 11.2, "moments_in_r²SCAN_μB": {"free Hf": 2, "the slab that is left": 4.0}}, "trials_in_r²SCAN": [{"kick_eV": 24.71, "outcome": "the Hf turned back", "after_fs": 522, "steps_calculated": 233, "highest_rise_Å": 7.26, "drift_of_the_total_energy_%_of_the_kick": 4.5}, {"kick_eV": 29.07, "outcome": "Hf₂F₂O₃ comes clear, but would fall back", "after_fs": 784, "steps_calculated": 388, "highest_rise_Å": 7.78, "binding_that_remains_eV": -0.08, "spare_eV": -0.36, "drift_of_the_total_energy_%_of_the_kick": 6.9}, {"kick_eV": 30.67, "outcome": "Hf₂F₂O₃ leaves", "after_fs": 533, "steps_calculated": 293, "highest_rise_Å": 7.91, "binding_that_remains_eV": 0.28, "spare_eV": 0.48, "drift_of_the_total_energy_%_of_the_kick": 4.6}, {"kick_eV": 39.57, "outcome": "HfFO₂ leaves", "after_fs": 159, "steps_calculated": 123, "highest_rise_Å": 6.06, "kinetic_energy_along_the_normal_eV": 11.06, "binding_that_remains_eV": 1.23, "spare_eV": 9.57, "gained_by_changes_of_spin_state_eV": 0.03, "drift_of_the_total_energy_%_of_the_kick": 1.2}], "the_slowest_flight_that_left": {"about": "In r²SCAN, after the kick of 30.67 eV. The rise, the kinetic energy and the pull are along the normal, for the centre of mass of the kicked atoms with any ligands that hung on them, less any that have broken away. Their moment is that within the PAW spheres, which hold only part of it.", "columns": ["fs", "rise_Å", "kinetic_energy_eV", "the_cell's_potential_energy_eV", "pull_back_eV_per_Å", "moment_μB"], "rows": [[10.81, 0.56, 23.27, 2.12, 4.45, 0.0], [20.74, 1.04, 21.15, 4.1, 4.75, 0.0], [31.24, 1.53, 18.31, 5.75, 7.1, 0.0], [42.74, 2.01, 14.49, 8.57, 7.98, 0.0], [57.71, 2.56, 10.55, 12.66, 7.61, 0.0], [72.68, 3.02, 6.8, 12.3, 7.61, 0.0], [93.23, 3.51, 4.46, 11.89, 0.73, 0.0], [114.64, 4.02, 6.3, 14.15, -0.09, 0.0], [135.53, 4.52, 3.87, 15.15, 4.98, 0.0], [160.53, 5.01, 3.23, 14.26, 2.55, 0.0], [192.58, 5.51, 2.08, 15.5, 0.53, 0.0], [231.05, 6.0, 0.84, 15.67, 6.99, 0.0], [288.87, 6.5, 2.26, 16.27, 0.11, 0.0], [322.61, 7.01, 2.68, 17.61, 0.76, 0.0], [375.05, 7.5, 0.04, 19.15, 8.1, 0.0]], "as_Hf₂F₂O₃_comes_clear": {"angle_from_the_normal_deg": 61, "kinetic_energy_of_its_sideways_motion_eV": 3.89, "kinetic_energy_of_its_rotation_and_vibration_eV": 3.08, "kinetic_energy_of_the_slab_eV": 4.26, "largest_move_of_an_atom_of_the_slab_Å": 2.53}}, "least_energy_of_a_particle_that_could_give_the_kick": {"about": "By the kinematics of one elastic head-on collision, from the r²SCAN threshold. They hold only for one direct hit from behind the atom, as by an electron that has crossed a thin foil, and aren't thresholds for a plasma's ions.", "an_ion_eV": {"He": 347.0, "Ne": 81.5, "Ar": 49.8, "Kr": 34.2, "Xe": 30.5}, "an_electron_keV": 1140.0}, "tests_of_the_method": {"The frozen removal energy in r²SCAN on a shifted 2×2 mesh": {"eV": 25.47, "difference_eV": 0.07, "difference_%": 0.3}, "The whole search in PBEsol, on the slab relaxed in it at the same lattice": {"eV": 31.37, "difference_eV": 1.62, "difference_%": 5.4, "between_eV": [30.49, 32.24], "what_leaves_instead": "HfFO₂"}, "The whole search in RPBE, on the slab relaxed in it at the same lattice": {"eV": 26.49, "difference_eV": -3.26, "difference_%": -11.0, "between_eV": [25.78, 27.2]}, "The whole search in r²SCAN with half the time step": {"eV": 29.7, "difference_eV": -0.05, "difference_%": -0.2, "between_eV": [28.9, 30.49], "note": "The kicks that were tried don't resolve this difference."}}, "structure": {"about": "In Å, with atoms counted from 0.", "cell": [[10.179, 0.0, 0.0], [0.0, 10.368, 0.0], [0.0, 0.0, 24.4]], "symbols": ["F", "F", "F", "F", "O", "O", "O", "O", "F", "F", "F", "F", "Hf", "Hf", "Hf", "Hf", "Hf", "Hf", "Hf", "Hf", "O", "O", "O", "O", "O", "O", "O", "O", "O", "O", "O", "O", "O", "O", "O", "O", "Hf", "Hf", "Hf", "Hf", "Hf", "Hf", "Hf", "Hf", "O", "O", "O", "O", "O", "O", "O", "O", "O", "O", "O", "O", "O", "O", "O", "O", "Hf", "Hf", "Hf", "Hf", "Hf", "Hf", "Hf", "Hf", "O", "O", "O", "O", "O", "O", "O", "O", "O", "O", "O", "O", "O", "O", "O", "O", "Hf", "Hf", "Hf", "Hf", "Hf", "Hf", "Hf", "Hf", "F", "F", "F", "F", "O", "O", "O", "O", "F", "F", "F", "F"], "positions": [[4.031, 1.17, 2.0], [4.032, 6.354, 2.0], [9.121, 1.17, 2.0], [9.121, 6.354, 2.0], [4.256, 8.927, 2.235], [9.346, 8.927, 2.235], [4.256, 3.742, 2.235], [9.346, 3.743, 2.235], [6.488, 6.151, 2.609], [6.487, 0.966, 2.609], [1.398, 0.966, 2.609], [1.398, 6.151, 2.609], [8.123, 10.096, 3.149], [8.124, 4.912, 3.149], [3.034, 10.096, 3.149], [3.034, 4.912, 3.149], [0.0, 7.572, 3.374], [0.001, 2.387, 3.374], [5.09, 7.572, 3.374], [5.09, 2.387, 3.374], [6.765, 3.53, 3.748], [1.676, 8.714, 3.748], [1.676, 3.53, 3.748], [6.765, 8.714, 3.748], [8.695, 6.424, 4.466], [3.606, 1.24, 4.466], [8.695, 1.24, 4.466], [3.606, 6.424, 4.466], [9.116, 9.081, 4.772], [4.026, 9.08, 4.772], [9.116, 3.896, 4.772], [4.026, 3.896, 4.772], [5.937, 6.788, 5.261], [5.937, 1.603, 5.261], [0.847, 6.788, 5.261], [0.847, 1.603, 5.261], [2.455, 2.775, 5.661], [2.455, 7.959, 5.66], [7.545, 2.775, 5.66], [7.545, 7.959, 5.66], [9.798, 5.414, 6.113], [9.798, 0.23, 6.113], [4.709, 5.414, 6.113], [4.709, 0.23, 6.113], [1.268, 4.217, 6.449], [6.357, 4.217, 6.449], [1.268, 9.401, 6.449], [6.357, 9.401, 6.449], [8.232, 6.509, 7.042], [8.232, 1.325, 7.043], [3.143, 6.509, 7.043], [3.143, 1.325, 7.043], [3.614, 3.846, 7.347], [3.614, 9.03, 7.347], [8.704, 3.846, 7.347], [8.704, 9.03, 7.347], [0.397, 0.952, 7.949], [5.487, 0.952, 7.949], [5.487, 6.136, 7.949], [0.397, 6.136, 7.949], [2.049, 4.94, 8.28], [2.049, 10.124, 8.28], [7.139, 4.939, 8.28], [7.139, 10.124, 8.28], [9.386, 7.585, 8.732], [9.386, 2.401, 8.732], [4.297, 7.585, 8.732], [4.297, 2.401, 8.732], [0.824, 8.743, 9.12], [0.824, 3.559, 9.12], [5.914, 8.743, 9.12], [5.913, 3.559, 9.12], [2.722, 6.458, 9.623], [7.812, 6.458, 9.623], [2.722, 1.273, 9.623], [7.812, 1.274, 9.623], [3.157, 9.112, 9.92], [8.246, 3.928, 9.92], [3.157, 3.928, 9.92], [8.246, 9.112, 9.92], [5.063, 1.662, 10.661], [10.152, 1.663, 10.661], [10.153, 6.847, 10.661], [5.063, 6.847, 10.661], [6.748, 7.967, 11.01], [6.748, 2.783, 11.01], [1.659, 7.967, 11.01], [1.658, 2.783, 11.01], [3.708, 0.272, 11.246], [3.708, 5.456, 11.246], [8.798, 0.272, 11.246], [8.797, 5.456, 11.246], [0.27, 4.223, 11.743], [5.36, 9.408, 11.744], [0.27, 9.407, 11.743], [5.36, 4.223, 11.743], [2.487, 6.626, 12.159], [7.577, 6.626, 12.158], [2.487, 1.442, 12.158], [7.577, 1.441, 12.158], [7.804, 9.194, 12.373], [7.804, 4.01, 12.373], [2.715, 9.194, 12.372], [2.714, 4.01, 12.373]], "held_atoms": [0, 1, 2, 3, 4, 5, 6, 7, 8, 9, 10, 11, 12, 13, 14, 15, 16, 17, 18, 19, 20, 21, 22, 23, 24, 25, 26, 27], "kicked_atoms": [88], "direction_of_the_kick": [0.342, 0.248, 0.906], "moves_of_over_0.2_Å_by_the_end_of_the_trial_at_30.67_eV": {"O 45": [-0.06, -0.25, 0.17], "O 46": [-0.07, -0.15, 0.13], "O 47": [-0.03, -0.17, 0.14], "O 50": [-0.1, -0.2, -0.06], "O 54": [-0.08, -0.23, 0.05], "O 55": [0.01, -0.25, 0.0], "O 57": [0.06, -0.2, 0.1], "O 58": [-0.18, -0.24, 0.02], "O 59": [-0.15, -0.19, 0.01], "Hf 61": [0.01, -0.01, 0.24], "Hf 62": [-0.06, -0.24, 0.2], "Hf 63": [-0.04, -0.22, -0.01], "Hf 64": [-0.11, -0.18, -0.05], "Hf 66": [-0.18, -0.09, 0.08], "O 68": [0.01, -0.21, -0.05], "O 69": [0.07, -0.3, -0.07], "O 71": [-0.05, -0.12, 0.19], "O 72": [-0.25, -0.07, 0.04], "O 73": [0.07, -0.31, 0.03], "O 74": [0.3, 0.08, 0.11], "O 75": [0.22, -0.32, 0.15], "O 76": [-0.09, -0.15, 0.17], "O 77": [0.14, -0.22, 0.16], "O 79": [0.05, -0.3, 0.07], "O 80": [4.67, 3.64, 6.99], "O 81": [0.53, -0.63, 0.16], "O 82": [0.05, -0.28, 0.07], "O 83": [-0.01, -0.26, -0.07], "Hf 84": [0.13, -0.33, -0.16], "Hf 85": [0.93, 1.68, 6.1], "Hf 87": [0.15, -0.17, -0.3], "Hf 88": [7.18, 6.12, 7.91], "Hf 90": [0.18, -0.25, 0.03], "Hf 91": [0.09, -0.36, 0.18], "F 92": [0.35, -0.28, -0.08], "F 93": [1.85, -0.26, 0.59], "F 94": [-0.14, -0.44, 0.45], "F 95": [1.24, 1.18, 6.51], "O 97": [0.06, -0.23, -0.08], "O 98": [7.37, 5.71, 8.12], "O 99": [-0.69, 1.49, 5.08], "F 100": [0.76, 2.4, 0.25], "F 101": [1.45, 0.56, 0.95], "F 102": [9.36, 8.99, 5.78], "F 103": [0.75, -0.45, -0.21]}}, "run_times": ["r²SCAN relaxation in VASP (104 atoms): 489 s on 32 vCPUs (AMD EPYC).", "single point in VASP (r²SCAN), 8 runs (97 to 104 atoms): 113 to 1,040 s each on 32 vCPUs (AMD EPYC, Intel Xeon).", "single points of a free atom or molecule in VASP, in several spin states (r²SCAN), 5 runs (1 to 7 atoms): 247 to 712 s each on 16 vCPUs (AMD EPYC, Intel Xeon).", "a leg of a r²SCAN trajectory in VASP, 29 runs (104 atoms): 2,134 to 4,935 s each on 32 vCPUs (AMD EPYC, Intel Xeon).", "PBEsol relaxation in VASP (104 atoms): 191 s on 32 vCPUs (AMD EPYC).", "a leg of a PBEsol trajectory in VASP, 9 runs (104 atoms): 352 to 4,837 s each on 32 vCPUs (AMD EPYC, Intel Xeon).", "single point in VASP (PBEsol), 3 runs (100 atoms): 206 to 1,528 s each on 32 vCPUs (AMD EPYC, Intel Xeon).", "single points of a free atom or molecule in VASP, in several spin states (PBEsol), 3 runs (4 atoms): 71 to 186 s each on 16 vCPUs (AMD EPYC, Intel Xeon).", "RPBE relaxation in VASP (104 atoms): 246 s on 32 vCPUs (AMD EPYC).", "a leg of a RPBE trajectory in VASP, 11 runs (104 atoms): 490 to 4,723 s each on 32 vCPUs (AMD EPYC, Intel Xeon).", "single point in VASP (RPBE), 4 runs (96 to 100 atoms): 156 to 323 s each on 32 vCPUs (AMD EPYC, Intel Xeon).", "single points of a free atom or molecule in VASP, in several spin states (RPBE), 4 runs (4 to 8 atoms): 71 to 426 s each on 16 vCPUs (AMD EPYC, Intel Xeon).", "single points in VASP (r²SCAN, r²SCAN+rVV10, PBEsol, RPBE), 2 runs (103 to 104 atoms): 178 to 1,083 s each on 32 vCPUs (AMD EPYC).", "single points of a free atom or molecule in VASP, in several spin states (r²SCAN, r²SCAN+rVV10, PBEsol, RPBE) (1 atoms): 642 s on 16 vCPUs (AMD EPYC).", "r²SCAN single point in VASP, with Bader's charges by critic2 (104 atoms): 116 s on 32 vCPUs (AMD EPYC).", "single points in VASP (r²SCAN, HSE06), 2 runs (103 to 104 atoms): 668 to 2,478 s each on 32 vCPUs (AMD EPYC, Intel Xeon).", "single points of a free atom or molecule in VASP, in several spin states (r²SCAN, HSE06) (1 atoms): 798 s on 16 vCPUs (Intel Xeon)."]}